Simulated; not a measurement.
{"formula": "PdPt2Ag6", "space_group": "C2/m", "property": "optical response and colour of a metal", "method": {"name": "r²SCAN", "program": "dft", "known_error": "In our tests on 21 metals, its reflectance near 633 nm missed the measured one by 4 percentage points in the median, but by 19 to 28 in copper, TiN and AuAl₂, and in an earlier test by 38 in VN."}, "notes": ["The spectrum is that of independent particles, without local fields or spin–orbit coupling. The free electrons' damping isn't calculated, but taken as 0.1 eV. The transitions between bands are smeared by 0.1 eV, and their lifetimes, which would smooth peaks and dips, are left out.", "A reflectance is a flat surface's at normal incidence, and the colour is that of its mirror reflection in daylight. They and ε are means over polarisations. The film is free-standing and has that mean ε, and the sunlight is AM1.5G. The sphere is far smaller than the wavelength, and a value for a range is a mean over photon energy.", "r²SCAN puts the filled d bands of Ag too high, so any transitions from them begin too low, in a true metal by some tenths of an eV.", "The lowest plasmon is taken as the first energy at which ε₁ rises through zero with an ε₂ under 2, or under 5 if that zero is sharp."], "values": {"unscreened_plasma_energy_of_free_electrons_eV": 5.46, "least_unscreened_plasma_energy_over_polarisations_eV": 5.12, "polarisation_of_plasmon_and_onset": "in the direction in which the crystal conducts best", "lowest_plasmon_eV": null, "interband_onset_eV": null, "reflectance_percent": {"450 nm": 57, "550 nm": 57, "633 nm": 56, "650 nm": 56}, "permittivity_at_633_nm": {"ε1": -3.9, "ε2": 17}, "interband_ε2": {"0.5 eV": 55, "0.75 eV": 30, "1 eV": 24, "1.25 eV": 21, "1.5 eV": 16, "2 eV": 16, "3 eV": 9.4, "5 eV": 4.2}, "plasmonic_quality_−ε1/ε2_at_633_nm": 0.23, "colour_CIELAB": {"L*": 80, "a*": -1, "b*": 1, "C*": 1}, "sunlight_absorbed_by_an_opaque_piece_percent": 35, "daylight_through_a_10_nm_film_percent": 27, "width_of_hyperbolic_range_eV": 0.0, "absorption_of_a_small_sphere_in_water_um2_per_um3": {"400 to 700 nm": 20, "700 to 1350 nm": 6.1}, "mean_interband_ε2_from_800_to_2500_nm": 26}, "structure": {"cell": {"a": 7.591, "b": 4.714, "c": 8.392, "beta": 96.54}, "sites": [["Pd", "2a", 0, 0, 0], ["Pt", "4i", 0.3323, 0, 0.5473], ["Ag", "4i", 0.0019, 0, 0.3351], ["Ag", "4i", 0.3317, 0, 0.8864], ["Ag", "4i", 0.3364, 0, 0.2187]], "relaxed_in": "r²SCAN", "starting_structure": "a calculated one from the Alexandria database"}, "ground_state": {"method": "r²SCAN", "program": "dft", "energy_above_hull_meV_per_atom": 69, "magnetic_order": "none"}, "notes_on_the_results": {"notes": ["The free electrons' plasma energy is 5.46 eV (6.0 along c, 5.2 along b and 5.1 perpendicular to the bc plane). The plasmon is given for light polarised in the direction in which the crystal conducts best. That polarisation's ε₁ first rises through zero at 6.02 eV, but with an ε₂ of 3.3 that is too damped to count as a plasmon. With such a loss a zero counts only if its width is under a fifth of its energy, and this one's width is more than that energy. That polarisation has no plasmon up to 24 eV.", "For light polarised in the direction in which the crystal conducts best, the ε₂ of the transitions between bands is already over 1 at 0.3 eV, the lowest energy that is looked at, so no onset is given.", "At 633 nm, depending on the polarisation, the reflectance runs from 55 to 60%, a contrast of 5 points.", "The absorption of a small sphere of it in water has no strong, clear peak between 0.5 and 5 eV, but rises to 94 μm² per μm³ by 5 eV. The sphere's plasmon needs ε₁ near −3.5 and a small ε₂.", "From 6.00 eV to 6.28 eV, ε₁ is negative for one polarisation and positive for another. But to count as hyperbolic it has to be larger in size than ε₂ in both, and no such range is 0.05 eV wide. Within that stretch it comes nearest at 6.10 eV, where ε is −0.12 + 3.4i along b and 0.11 + 3.0i at 42° from a."]}, "run_times": {"this_property": ["r²SCAN single point with independent-particle optics (9 atoms, 400 k-points, 146 bands, k·p interpolation between the k-points): 3.9 min on 4 vCPUs (Intel Xeon)."]}}